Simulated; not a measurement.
{"formula": "Ca2CdAsP", "space_group": "Cmc2_1", "property": "relaxed structure and formation energy", "method": {"name": "r²SCAN+rVV10", "program": "dft"}, "notes": ["A learned potential took the relaxation's first steps, and DFT finished it. No distortion of lower symmetry was looked for, except any that an order of spins or orbitals brings, so the crystal may be unstable against one.", "The hull is built from a list of measured and predicted phases of these elements, in the same method. Most of those were relaxed by a learned potential and then loosely by DFT, which in a few left the potential's cell as it was.", "A label such as Ca1 counts that element's sites, in the structure's order.", "Our list of phases has no other structure of this formula, so none was compared.", "The gap in r²SCAN+rVV10 is typically 20 to 30% too narrow, by our tests."], "structure": {"cell": {"a": 4.227, "b": 16.02, "c": 7.188}, "sites": [["Ca", "4a", 0, 0.0369, 0], ["Ca", "4a", 0, 0.2047, 0.3569], ["Cd", "4a", 0, 0.4009, 0.1644], ["As", "4a", 0, 0.4342, 0.7902], ["P", "4a", 0, 0.1797, 0.763]], "relaxed_in": "r²SCAN+rVV10", "before_relaxation": {"source": "a calculated one, made by putting other elements into a structure from the Materials Project or the Crystallography Open Database and relaxing it with the learned potential PET-OMat", "space_group": "Cmc2_1", "cell": {"a": 4.268, "b": 16.13, "c": 7.264}, "sites": [["Ca", "4a", 0, 0.038, 0], ["Ca", "4a", 0, 0.2045, 0.3612], ["Cd", "4a", 0, 0.4004, 0.1666], ["As", "4a", 0, 0.434, 0.7912], ["P", "4a", 0, 0.1814, 0.7648]]}}, "values": {"formation_energy_eV_per_atom": -1.11, "energy_above_hull_meV_per_atom": 0, "cohesive_energy_eV_per_atom": 3.58, "band_gap_eV": 1.55, "gap_is_direct": true, "least_direct_gap_eV": 1.55, "density_g_per_cm3": 4.07, "volume_Å3_per_atom": 24.34, "magnetic_order": "none", "dimensions_of_bonding": 3, "is_polar": true, "nearest_neighbours_Å": {"Cd–P": 2.58, "Cd–As": 2.74, "Ca–P": 2.85}, "neighbours": {"Ca1": "1 P at 2.85 Å, 4 As (2 at 3.01 and 2 at 3.07 Å) and 2 Cd at 3.26 Å", "Ca2": "3 P (2 at 2.89 and 1 at 2.95 Å) and 2 As at 3.11 Å [CaP₃As₂ square pyramid]", "Cd": "2 P at 2.58 Å, 2 As at 2.74 and 2.79 Å and 2 Ca at 3.26 Å [CdP₂As₂ tetrahedron, angles 98 to 113°]", "As": "2 Cd at 2.74 and 2.79 Å and 6 Ca (2 at 3.01, 2 at 3.07 and 2 at 3.11 Å)", "P": "2 Cd at 2.58 Å (110° apart) and 4 Ca (1 at 2.85, 2 at 2.89 and 1 at 2.95 Å)"}, "shortest_distances_of_other_pairs_Å": {"Ca–Ca": 3.72}, "lowest_mixture_of_other_formulas": [{"formula": "Ca4Cd2AsP3", "space_group": "Cm", "share_of_atoms": 0.667, "formation_energy_eV_per_atom": -1.099, "structure_is_from": "our own calculations"}, {"formula": "Ca2CdAs2", "space_group": "Cmc2_1", "share_of_atoms": 0.333, "formation_energy_eV_per_atom": -1.122, "structure_is_from": "the Materials Project"}], "energy_above_that_mixture_meV_per_atom": -3}, "notes_on_the_results": {"notes": ["Through its 4 As and 1 P, Ca1 shares edges with 6 Ca and 4 Cd, and corners with 11 Ca (Ca–P/As–Ca 112 to 141°) and 2 Cd. Through its 2 As and 3 P, Ca2 shares edges with 4 Ca and 3 Cd, and corners with 11 Ca (Ca–P/As–Ca 98 to 141°) and 4 Cd. Through its 2 As and 2 P, Cd shares edges with 7 Ca, and corners with 6 Ca and 4 Cd (Cd–P/As–Cd 110 to 120°).", "The formation energy is relative to fcc Ca, hcp Cd, grey As and black P (measured enthalpies usually start from red P or else from white P, which lies higher).", "The relaxed crystal is itself among the listed phases, one from our own calculations.", "No moments survive from a start with parallel spins.", "The band gap is direct, at Γ."], "on_the_method": {"known_error": "On compounds with a large volume per atom in our tests, it missed measured formation enthalpies by 0.06 eV per atom and volumes by 1.7% on average. Its competing phases and elements may have used any of our builds. Put on one zero, their energies agreed within 0.13 meV per atom in nine of ten, but about one magnetic run in fifty ended in another state."}}, "run_times": {"relaxation_and_ground_state": ["The learned potential PET-MAD, first guess at the structure, which DFT may not use (10 atoms): 25 s on 4 vCPUs (AMD EPYC).", "r²SCAN+rVV10 single point, 2 runs (10 atoms): 22 s (48 k-points, spin-polarised) and 28 s (162 k-points) on 4 vCPUs (Intel Xeon).", "r²SCAN+rVV10 relaxation (10 atoms, 48 k-points, 5 steps): 23 s on 4 vCPUs (Intel Xeon).", "r²SCAN+rVV10 single point with band energies (10 atoms, 48 k-points, bands at 66 k-points): 7 s on 16 vCPUs (AMD EPYC).", "r²SCAN+rVV10 single point with band energies (10 atoms, 48 k-points, bands at 8 k-points): 13 s on 4 vCPUs (Intel Xeon).", "Together these used 9.3 vCPU-minutes."]}}